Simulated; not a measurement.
{"formula": "WO3", "space_group": "P4/ncc", "property": "large polarons", "method": {"name": "r²SCAN, by Fröhlich's model and Feynman's solution of it, from the band masses, the Born charges and the vibrations at Γ", "program": "dft", "known_error": "In our tests on six simple semiconductors and halides, the electrons' coupling lay within 20% of the value that follows from measurements in five (listed by Devreese, arXiv:cond-mat/0004497) and was half of it in CuCl (whose measured phonon we took from memory), and holes, edges of d or f bands and compounds of Pb, Bi or Po weren't tested."}, "notes": ["The values leave out spin–orbit coupling.", "The remaining notes are on the crystal's structure and ground state.", "The gap in r²SCAN is typically 20 to 30% too narrow, by our tests."], "caution": "Some of these results are doubtful; see the notes after them.", "structure": {"origin_choice": 2, "cell": {"a": 5.221, "c": 7.946}, "sites": [["W", "4c", 0.25, 0.25, 0.2141], ["O", "4c", 0.25, 0.25, 0.4952], ["O", "8f", 0.0442, 0.9558, 0.25]], "relaxed_in": "r²SCAN", "starting_structure": "a calculated one from the Materials Project"}, "values": {"electron_frohlich_coupling": null, "electron_polaron_binding_meV": null, "electron_polaron_mass_m_e": null, "hole_frohlich_coupling": null, "hole_polaron_binding_meV": null, "hole_polaron_mass_m_e": null, "mean_longitudinal_polar_phonon_meV": null}, "ground_state": {"method": "r²SCAN", "program": "dft", "energy_above_hull_meV_per_atom": 5, "magnetic_order": "none"}, "notes_on_the_results": {"notes": ["A vibration at Γ is imaginary, at 128i cm⁻¹, so the crystal would distort. That vibration's kinetic energy is 71% O and 29% W. The model can't be solved with that vibration. ε∞, which doesn't depend on the vibrations, is 5.90.", "The remaining notes are on the crystal's structure and ground state.", "The crystal lies 5 meV per atom above another structure of this formula, a measured one (COD 2106293) in space group P-1."]}, "run_times": {"this_property": ["r²SCAN DFPT Γ-point phonons, permittivity and Born charges with their ground state (16 atoms, 64 k-points, 240-point k-mesh for the field's response in a reduced basis): 5.3 min on 16 vCPUs (Intel Xeon).", "r²SCAN single point with band energies, 3 runs (16 atoms, 36 k-points): from 3 s (bands at 3 k-points) to 8 s (bands at 49 k-points) on 4 vCPUs (AMD EPYC), summing to 15 s.", "r²SCAN single point with band energies (16 atoms, 36 k-points, bands at 91 k-points): 5 s on 16 vCPUs (AMD EPYC).", "Together these used 88 vCPU-minutes."]}}